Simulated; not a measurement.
{"formula": "C11H9NO4", "space_group": "P2_1", "property": "spin–orbit splittings at the band edges", "method": {"name": "r²SCAN with spin–orbit coupling", "program": "dft", "known_error": "In our tests on 11 semiconductors with no atom heavier than tellurium, r²SCAN's split-off energies were typically 5% under the measured ones (in Carrier and Wei, arXiv:cond-mat/0403409), while its gaps are usually too narrow, and its spin splittings have had only one test against measurement (Sakano et al., arXiv:1205.3005)."}, "notes": ["The bands, and so the gap, were made self-consistent with spin–orbit coupling, with no atom moved.", "Coordinates of k are in the reciprocal axes of the conventional cell.", "The remaining notes are on the crystal's structure and ground state.", "In a crystal of molecules, the gap in r²SCAN+rVV10 was typically 35 to 45% narrower than by G₀W₀ in our tests."], "structure": {"cell": {"a": 5.202, "b": 10.578, "c": 8.707, "beta": 102.62}, "sites": [["C", "2a", 0.0318, 0, 0.2972], ["C", "2a", 0.0182, 0.904, 0.7813], ["C", "2a", -0.0051, 0.5953, 0.5776], ["C", "2a", 0.0488, 0.3106, 0.1233], ["C", "2a", 0.1285, 0.7879, 0.0196], ["C", "2a", 0.1139, 0.4455, 0.3788], ["C", "2a", 0.2496, 0.9739, 0.8271], ["C", "2a", 0.2692, 0.0613, 0.6976], ["C", "2a", 0.2554, 0.6669, 0.6148], ["C", "2a", 0.3592, 0.858, 0.0652], ["C", "2a", 0.4222, 0.954, 0.9696], ["H", "2a", -0.0043, 0.5473, 0.8163], ["H", "2a", 0.0874, 0.7145, 0.0979], ["H", "2a", 0.1612, 0.1664, 0.4341], ["H", "2a", 0.1123, 0.4243, 0.7105], ["H", "2a", 0.2292, 0.9603, 0.3248], ["H", "2a", 0.229, 0.2564, 0.1591], ["H", "2a", 0.4288, 0.8028, 0.5341], ["H", "2a", 0.4894, 0.8376, 0.1775], ["H", "2a", 0.4014, 0.5104, -0.006], ["O", "2a", 0.2559, 0.7596, 0.5125], ["O", "2a", 0.3195, 0.4087, 0.4634], ["O", "2a", 0.439, 0.1372, 0.6884], ["O", "2a", 0.434, 0.6439, 0.7259], ["N", "2a", 0.0447, 0.0383, 0.5781]], "relaxed_in": "r²SCAN+rVV10", "starting_structure": "a measured one from the Crystallography Open Database"}, "values": {"r²SCAN_gap_without_the_coupling_eV": 3.1, "r²SCAN_gap_with_the_coupling_eV": 3.1, "valence_top_at": "near k = (0.17, 0.04, 0.12)", "conduction_bottom_at": "near k = (0.51, 0.01, −0.04)", "valence_spin_splitting_meV": 1, "conduction_spin_splitting_meV": 0, "conduction_spin_splitting_coefficient_α_eV_Å": "under 0.05"}, "ground_state": {"method": "r²SCAN+rVV10", "program": "dft", "energy_above_hull_meV_per_atom": 194, "magnetic_order": "none"}, "notes_on_the_results": {"notes": ["Without the coupling, neither edge is a threefold level that lies clear of the other bands, so no split-off energy is given.", "Spins at the valence edge: the band's two branches lie within 1 meV of each other. The edge is a valley away from the k-points at which time reversal makes them meet, so it has no linear coefficient.", "Spins at the conduction edge: the band's two branches lie within 1 meV of each other. Near the zone-boundary point k = (0.5, 0, 0) they have no splitting that is linear in k, or one with a coefficient under 0.05 eV Å.", "The remaining notes are on the crystal's structure and ground state.", "Its volume ends 9% smaller than in the measured structure from which it began. The calculation leaves out thermal and zero-point expansion."]}, "run_times": {"this_property": ["r²SCAN single point, 2 runs (50 atoms): 14 s (24 k-points) and 14 s (84 k-points) on 16 vCPUs.", "r²SCAN single point with band energies, 3 runs (50 atoms, 24 k-points): from 22 s (bands at 80 k-points) to 58 s (bands at 45 k-points) on 16 vCPUs, summing to 1.7 min.", "r²SCAN+SOC single point with band energies (50 atoms, 24 k-points, with a search for the band edges over many further k-points): 67 s on 16 vCPUs (AMD EPYC).", "Together these used 53 vCPU-minutes."]}}